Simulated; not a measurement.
{"formula": "CaPdNpO6", "space_group": "P-31c", "property": "magnetic ground state among collinear orders", "method": {"name": "r²SCAN", "program": "dft", "known_error": "On compounds of Ce, Yb and the actinides in our tests, it told rightly whether a magnet has a net moment or is an antiferromagnet in 29 of 41, and gave moments to 30 of 43 that have no magnetic order."}, "notes": ["The moments are spins alone, and a site's is that within a sphere whose radius is about 0.4 of its atom's shortest bond.", "The values with spin–orbit coupling rest on a further run, with no atom moved and the spins started along c. All the others leave it out. A small change in an actinide's spin doesn't show that the coupling matters little.", "A partly filled 5f shell has several states in r²SCAN, and a calculation can end in one that is up to 0.1 eV per atom above the lowest, with another gap and another ranking of the magnetic orders.", "The moments on neptunium are the spins alone, without the orbital moment, which opposes the spin and is usually as large or larger. The real moments on neptunium, and their order, may be quite different, or they may vanish.", "This is the lowest state found from seven collinear starts.", "r²SCAN puts the filled 5f levels of neptunium too high and the empty ones too low, so the real gap may be much wider than r²SCAN's, as it was by 1.5 to 2 eV in our tests of three dioxides.", "With spin–orbit coupling a gap in r²SCAN is usually too narrow, so it needn't be nearer the real one than the gap without."], "caution": "Some of these results are doubtful; see the notes after them.", "structure": {"cell": {"a": 5.288, "c": 10.188}, "sites": [["Ca", "2b", 0, 0, 0], ["Pd", "2c", "1/3", "2/3", 0.25], ["Np", "2d", "2/3", "1/3", 0.25], ["O", "12i", 0.0086, 0.3597, 0.1409]], "relaxed_in": "r²SCAN", "starting_structure": "a calculated one from the Alexandria database"}, "values": {"magnetic_order": "ferromagnetic", "kind_of_order_is_decided_in_this_method": false, "net_moment_μB_per_formula_unit": 1.0, "magnetisation_T": 0.094, "site_moments_μB": {"Np": 1.04, "O": -0.04}, "with_spin_orbit": {"sizes_of_spin_moments_μB": {"Np": 0.95}, "net_spin_moment_μB_per_formula_unit": 0.94}, "without_it_on_the_same_k_points": {"sizes_of_spin_moments_μB": {"Np": 1.04}, "net_spin_moment_μB_per_formula_unit": 1.0}}, "ground_state": {"method": "r²SCAN", "program": "dft", "energy_above_hull_meV_per_atom": 31}, "notes_on_the_results": {"notes": ["The lowest orders that were compared lie within 1 meV per magnetic atom of each other, so in this method the crystal would order only below about 10 K, if at all, unless other pairs of spins couple more strongly.", "The magnetic order is undecided, since the lowest states are too close to rank with confidence. One of them has opposed spins and no net moment, and the values are for another."]}}